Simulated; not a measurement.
{"formula": "HfVSi2O7", "space_group": "C2", "property": "effective masses", "method": {"name": "r²SCAN+U without spin–orbit coupling or phonons, as the bare bands' conductivity masses, averaged over each edge's carriers at 300 K", "program": "The DFT code and BoltzTraP2 26.3.1"}, "notes": ["A carrier's mass is the harmonic mean over directions.", "The distance to the next band is the least at one k-point, among the states within 0.1 eV of the edge.", "The moments are held in their order, which a real crystal may have lost at 300 K. Another order, even of nearly the same energy, can halve or double a heavy mass.", "Values are capped at 50 mₑ. A heavier mass is only rough, and the interpolation's noise can make it far too light.", "These masses can depend strongly on the U, and with the same U two codes differed by a quarter in one of our tests. Real carriers in such a crystal may hop as small polarons, which are left out.", "The remaining notes are on the crystal's structure and ground state.", "In our tests on oxides, the gap in r²SCAN with a U missed measured ones by 0.5 eV on average, and was about as often too wide as too narrow.", "r²SCAN+U can choose the wrong magnetic order, or give one to a crystal that really has none."], "caution": "Some of these results are doubtful; see the notes after them.", "values": {"electron_mass_mₑ": 0.92, "electron_masses_by_direction_mₑ": {"at 18° from a": 0.77, "at 18° from the normal to the ab plane": 0.98, "along b": 1.0}, "electron_density_of_states_mass_mₑ": 0.86, "effective_density_of_conduction_states_at_300_K_per_cm3": 2e+19, "distance_to_the_next_conduction_band_of_its_spin_eV": 0.5, "hole_mass_mₑ": "over 50", "hole_masses_by_direction_mₑ": {"at 5° from [101]": "over 50", "along b": "over 50", "at 14° from [10−1]": "over 50"}, "hole_density_of_states_mass_mₑ": 27, "effective_density_of_valence_states_at_300_K_per_cm3": 3.6e+21, "distance_to_the_next_valence_band_of_its_spin_eV": 0.0}, "structure": {"cell": {"a": 6.549, "b": 8.505, "c": 4.71, "beta": 102.14}, "sites": [["Hf", "2a", 0, 0, 0], ["V", "2a", 0, 0.3754, 0], ["Si", "4c", 0.2219, 0.6847, 0.4091], ["O", "2b", 0, 0.6733, 0.5], ["O", "4c", 0.1119, 0.1847, 0.2809], ["O", "4c", 0.2226, 0.8441, 0.2149], ["O", "4c", 0.2504, 0.0303, 0.7838]], "relaxed_in": "r²SCAN+U (U = 1 eV on V)", "starting_structure": "a calculated one from the Open Quantum Materials Database"}, "ground_state": {"method": "r²SCAN+U", "program": "dft", "energy_above_hull_meV_per_atom": 48, "magnetic_order": "antiferromagnetic"}, "notes_on_the_results": {"notes": ["Holes: 68 mₑ at 5° from [101], 78 along b and 150 at 14° from [10−1], with a harmonic mean of 88. Their density-of-states mass, with all bands and valleys, is 27.5 mₑ. At the edge's own wavevector, the next band of its spin lies 0.05 eV lower. Among the states within 0.1 eV of the edge, that vertical distance falls to zero.", "The magnetic cell is twice as large as the crystal's primitive cell. That folds the bands, so the next band can be the same one, brought from another wavevector."], "on_the_method": {"known_error": "We have no test on magnets or on bands as narrow as its holes', whose masses depend strongly on the functional and the U, and whose real carriers often hop as small polarons."}}, "run_times": {"this_property": ["r²SCAN+U single point with band energies, 6 runs (22 atoms, 180 k-points, spin-polarised): from 34 s (bands at 1 k-point) to 2.7 min (bands at 320 k-points) on 16 vCPUs (AMD EPYC), summing to 8.5 min.", "BoltzTraP2, band interpolation and Boltzmann transport (22 atoms, 10 bands, 265 irreducible k-points): 6 s on 4 vCPUs (Intel Xeon).", "Together these used 2.3 vCPU-hours."]}}